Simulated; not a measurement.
{"formula": "SrS", "space_group": "Fm-3m", "property": "self-trapping of a carrier as a small polaron", "of": {"carrier": "hole"}, "method": {"name": "r²SCAN+rVV10 supercell at one k-point, searched from several distortions in PBEsol, with the carrier's self-interaction avoided by taking its energy from an orbital of the distorted, neutral cell and its forces from a run with a twentieth of it, and corrected for the cell's size", "program": "VASP 6.6.1, with our DFT code for the permittivities, and pydefect 0.10.1 for the correction", "known_error": "In 34 cases in oxides and halides, of which only three were free holes, it agreed with measurement on whether a carrier traps itself."}, "notes": ["A starting distortion around a single atom was calculated for S, and for no other element.", "The remaining notes are on the crystal's structure and ground state.", "The gap in r²SCAN+rVV10 is typically 20 to 30% too narrow, by our tests."], "structure": {"cell": {"a": 6.016}, "sites": [["Sr", "4a", 0, 0, 0], ["S", "4b", 0.5, 0.5, 0.5]], "relaxed_in": "r²SCAN+rVV10", "starting_structure": "a measured one from the Crystallography Open Database"}, "values": {"trapping_energy_eV": 0.0}, "ground_state": {"method": "r²SCAN+rVV10", "program": "our DFT code", "energy_above_hull_meV_per_atom": 0, "magnetic_order": "none"}, "notes_on_the_results": {"notes": ["The supercell has 54 atoms, and its images lie 12.8 Å apart. In that cell, at one mean-value k-point, away from Γ, VASP relaxed one starting distortion with PBEsol, and then with r²SCAN+rVV10 the lowest that stayed localised. In r²SCAN+rVV10, at that k-point, the undistorted cell's highest filled orbital is 95% on S and 5% on Sr, counting only what lies within spheres about the atoms.", "No self-trapped hole was found. Held on a single S (one with 6 Sr neighbours), it costs 0.12 eV more than a free hole at the valence-band top, and is on the verge of spreading out. So the trapping energy is given as 0. A large polaron, wider than the cell, isn't ruled out."]}, "run_times": {"this_property": ["Our DFT code, r²SCAN single point, 2 runs (2 atoms): 4 s (9×9×9 k-mesh) and 6 s (6×6×6 k-mesh) on 4 vCPUs (AMD EPYC).", "Our DFT code, r²SCAN single point with band energies, 2 runs (2 atoms, 6×6×6 k-mesh): 4 s (bands at 46 k-points) and 4 s (bands at 6 k-points) on 4 vCPUs (AMD EPYC).", "Our DFT code, r²SCAN DFPT Γ-point phonons, permittivity and Born charges with their ground state (2 atoms, 6×6×6 k-mesh, further k-points of its own for the field's response): 7 s on 4 vCPUs (AMD EPYC).", "pydefect, finite-size charge corrections, 2 runs: 3 s each on 4 vCPUs (AMD EPYC)."]}}